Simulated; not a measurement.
{"formula": "LiPr2RhO6", "space_group": "P2_1/c", "property": "relaxed structure and formation energy", "method": {"name": "r²SCAN", "program": "our DFT code", "known_error": "On compounds of trivalent lanthanides with 4f in the core in our tests, it missed measured volumes by 1.5% and five formation enthalpies by 0.1 eV per atom on average. Its competing phases and elements may have used any of our builds. Put on one zero, their energies agreed within 0.13 meV per atom in nine of ten, but about one magnetic run in fifty ended in another state."}, "notes": ["A learned potential took the relaxation's first steps, and DFT finished it. No distortion of lower symmetry was looked for, except any that an order of spins or orbitals brings, so the crystal may be unstable against one.", "The hull is built from a list of measured and predicted phases of these elements, in the same method. Most of those were relaxed by a learned potential and then loosely by DFT, which in a few left the potential's cell as it was.", "A label such as O1 counts that element's sites, in the structure's order.", "The formation energy is relative to bcc Li, double hcp Pr, fcc Rh and O₂ molecules.", "Our list of phases has no other structure of this formula, so none was compared.", "Pr is calculated as trivalent, with its 4f electrons held in the core, so their moment and levels are left out. Its PAW file is pslibrary's, regenerated with an added f projector that was set by agreement with VASP.", "Holding 4f in the core leaves false steps in formation energy from one lanthanide to the next. In our tests against measurement, and relative to La₂O₃, the sesquioxides in plain r²SCAN are bound too weakly by 0.4 eV for each Pr, 0.25 for Nd and 0.1 for Sm, and too strongly by up to 0.1 for Tb to Er and 0.2 for Tm. Gd's and Lu's, with 4f in the valence, are 0.15 and 0.2 too weak on that scale. The steps are smaller in alloys. The energy above the hull mostly cancels these steps. A frozen 4f shell overstates the lanthanides' contraction.", "Without a U, r²SCAN can turn an insulating oxide or halide with moments into a metal.", "The calculation leaves out spin–orbit coupling, which is strong on Rh, and can change or remove the moments, and with them the order and any gap.", "r²SCAN can give a metal moments that are too large, or that the real one lacks, and can choose the wrong order."], "caution": "Some of these results are doubtful; see the notes after them.", "structure": {"cell": {"a": 5.439, "b": 5.671, "c": 9.437, "beta": 124.26}, "sites": [["Li", "2a", 0, 0, 0], ["Pr", "4e", 0.2335, 0.0627, 0.7468], ["Rh", "2d", 0.5, 0, 0.5], ["O", "4e", 0.1628, 0.1946, 0.4562], ["O", "4e", 0.2708, 0.7177, 0.4574], ["O", "4e", 0.3347, 0.0191, 0.2533]], "relaxed_in": "r²SCAN", "before_relaxation": {"source": "a calculated one from the Alexandria database", "space_group": "P2_1/c", "cell": {"a": 5.475, "b": 5.829, "c": 9.498, "beta": 124.83}, "sites": [["Li", "2a", 0, 0, 0], ["Pr", "4e", 0.2323, 0.071, 0.7485], ["Rh", "2d", 0.5, 0, 0.5], ["O", "4e", 0.1566, 0.1891, 0.4536], ["O", "4e", 0.2668, 0.7118, 0.4506], ["O", "4e", 0.3458, 0.026, 0.254]]}}, "values": {"formation_energy_eV_per_atom": -2.469, "energy_above_hull_meV_per_atom": 0, "band_gap_eV": 0.0, "states_at_fermi_level_per_eV_per_atom": 0.12, "unenhanced_sommerfeld_coefficient_mJ_per_K2_per_mol_of_atoms": 0.27, "density_g_per_cm3": 6.73, "volume_Å3_per_atom": 12.03, "magnetic_order_without_4f_moments": "ferromagnetic", "kind_of_order_is_decided_in_this_method": true, "net_moment_without_4f_moments_μB_per_formula_unit": 2.0, "dimensions_of_bonding": 3, "is_polar": false, "nearest_neighbours_Å": {"Rh–O": 1.93, "Li–O": 2.03, "Pr–O": 2.39}, "neighbours": {"Li": "6 O (2 at 2.03, 2 at 2.09 and 2 at 2.13 Å) [LiO₆ octahedron]", "Pr": "8 O at 2.39 to 2.71 Å [1 more O at 3.12 Å]", "Rh": "6 O (2 at 1.93 and 4 at 1.97 Å) [RhO₆ octahedron]", "O1": "1 Rh at 1.97 Å, 1 Li at 2.09 Å and 3 Pr (1 at 2.41, 1 at 2.61 and 1 at 2.65 Å)", "O2": "1 Rh at 1.93 Å, 1 Li at 2.13 Å and 3 Pr (1 at 2.46, 1 at 2.61 and 1 at 2.71 Å)", "O3": "1 Rh at 1.97 Å, 1 Li at 2.03 Å and 2 Pr at 2.39 and 2.43 Å"}, "shortest_distances_of_other_pairs_Å": {"Li–Pr": 3.14, "Pr–Rh": 3.17, "Pr–Pr": 3.83, "Li–Rh": 3.9}, "lowest_mixture_of_other_formulas": [{"formula": "Pr5Rh2O12", "space_group": "C2/m", "share_of_atoms": 0.633, "formation_energy_eV_per_atom": -2.706, "structure_is_from": "Alexandria"}, {"formula": "Li3RhO4", "space_group": "C2/m", "share_of_atoms": 0.267, "formation_energy_eV_per_atom": -1.613, "structure_is_from": "OQMD"}, {"formula": "Pr2O2(O2)", "space_group": "C2/m", "share_of_atoms": 0.1, "formation_energy_eV_per_atom": -3.027, "structure_is_by_analogy": true}], "energy_above_that_mixture_meV_per_atom": -23}, "notes_on_the_results": {"notes": ["The states at the Fermi level are averaged over about 0.1 eV. Its bands overlap so little that this average may be what gives it most of them, so they and the Sommerfeld coefficient are only rough.", "Through its 6 O, Li shares faces with 2 Pr, edges with 4 Pr, and corners with 2 Pr and 6 Rh. Through its 8 O, Pr shares faces with 1 Li and 1 Rh, edges with 2 Li, 4 Pr and 2 Rh, and corners with 1 Li, 6 Pr and 1 Rh. Through its 6 O, Rh shares faces with 2 Pr, edges with 4 Pr, and corners with 6 Li and 2 Pr.", "The relaxed crystal is itself among the listed phases, one from Alexandria.", "Any gap is under 0.05 eV, as the valence and conduction bands touch or nearly do."]}, "run_times": {"relaxation_and_ground_state": ["The learned potential PET-OMat, first guess at the structure, which DFT may not use (20 atoms): 11 s on 4 vCPUs (AMD EPYC).", "Our DFT code, r²SCAN single point, 2 runs (20 atoms): 9 s (72 k-points, light settings) and 10 s (36 k-points, spin-polarised) on 4 vCPUs (AMD EPYC).", "Our DFT code, r²SCAN single point, 16 runs (spin-polarised): from 5 s (20 atoms, 90 k-points, light settings) to 2.0 min (40 atoms, 240 k-points) on 16 vCPUs (AMD EPYC), summing to 6.4 min.", "Our DFT code, r²SCAN relaxation, 3 runs (spin-polarised): from 26 s (20 atoms, 160 k-points, 9 steps) to 55 s (40 atoms, 54 k-points, 7 steps) on 16 vCPUs (AMD EPYC), summing to 2.0 min.", "Our DFT code, r²SCAN single point with band energies, 3 runs (20 atoms, 480 k-points, spin-polarised): from 21 s (bands at 35 k-points) to 30 s (bands at 273 k-points) on 16 vCPUs (AMD EPYC), summing to 75 s.", "Together these used 2.6 vCPU-hours."]}}